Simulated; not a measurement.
{"formula": "Sr2CuSn3", "space_group": "Fmmm", "property": "electric field gradients and quadrupole couplings", "method": {"name": "r²SCAN", "program": "dft", "known_error": "In our tests on 74 crystals, 83 quadrupole couplings of various elements lay typically 10% from the measured ones, and within 25% four times in five, though small ones can be far off."}, "notes": ["The gradients are for atoms at rest. Vzz is the tensor's principal value of largest size. A coupling is the size of eQVzz/h, for the isotope's tabulated quadrupole moment Q (Stone, IAEA, INDC(NDS)-0833, 2021). A site's number counts its element's sites in the structure's order.", "Spin–orbit coupling is left out, which can move the gradients at and beside Sn. In our tests it moved some heavy elements' by next to nothing, and Bi's in Bi₂Se₃ by over half."], "caution": "Some of these results are doubtful; see the notes after them.", "structure": {"cell": {"a": 9.23, "b": 9.626, "c": 16.036}, "sites": [["Sr", "8f", 0.25, 0.25, 0.25], ["Sr", "8h", 0, 0.2408, 0], ["Cu", "8i", 0, 0, 0.3317], ["Sn", "8i", 0, 0, 0.1747], ["Sn", "16n", 0.2332, 0, 0.4125]], "relaxed_in": "r²SCAN", "starting_structure": "a calculated one from the Alexandria database"}, "values": {"sites": {"Sr1": {"Vzz_1e21_V_per_m2": 0.38, "asymmetry": 0.91, "isotope": "87Sr", "quadrupole_coupling_size_MHz": 2.79, "highest_NQR_line_MHz": 0.433}, "Sr2": {"Vzz_1e21_V_per_m2": 0.72, "asymmetry": 0.83, "isotope": "87Sr", "quadrupole_coupling_size_MHz": 5.32, "highest_NQR_line_MHz": 0.836}, "Cu": {"Vzz_1e21_V_per_m2": 2.72, "asymmetry": 0.07, "Vzz_axis": "along b", "isotope": "63Cu", "quadrupole_coupling_size_MHz": 14.5, "highest_NQR_line_MHz": 7.25}, "Sn1": {"Vzz_1e21_V_per_m2": 13.3, "asymmetry": 0.6}, "Sn2": {"Vzz_1e21_V_per_m2": 11.2, "asymmetry": 0.17}}}, "ground_state": {"method": "r²SCAN", "program": "dft", "energy_above_hull_meV_per_atom": 11, "magnetic_order": "none"}, "notes_on_the_results": {"notes": ["By Löwdin's projections, Cu's d orbitals hold 9.77 electrons, and dxy + dx²−y² − (dxz + dyz)/2 − dz² is −0.06, with z along the axis of Vzz. These counts move charge from anions to cations, so they compare only between sites with like neighbours, and to about 0.03 electron. A positive imbalance makes Vzz more positive, but uneven p orbitals, which aren't counted, often outweigh it.", "At Sr1, Sr2, Sn1 and Sn2, a coarser mesh of k-points may change the gradient by up to a quarter, or by 0.04 × 10²¹ V/m² where it is small.", "Where the asymmetry is near 1, Vzz's sign and axis say little."]}, "run_times": {"this_property": ["r²SCAN single point with electric field gradients, 2 runs (12 atoms): 14 s (256 k-points) and 15 s (512 k-points) on 16 vCPUs (AMD EPYC).", "r²SCAN single point (12 atoms, 256 k-points): 19 s on 16 vCPUs (AMD EPYC).", "Together these used 13 vCPU-minutes."]}}